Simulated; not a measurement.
{"formula": "LiBiMnBr6", "space_group": "P-31c", "property": "band gap", "method": {"name": "HSE06, without phonons or spin–orbit coupling, but for the values that name the coupling", "program": "dft", "known_error": "In our tests on 44 magnetic insulators of 3d metals, HSE06 missed the measured gap, mostly an edge of absorption, by 0.7 eV on average, and was usually too wide."}, "notes": ["HSE06's band edges were sought on its k-mesh, at points where the ground state's bands lie at or near their edges, and where its own levels pointed to a narrower gap. So a place that symmetry doesn't fix is usually taken from those bands, and is only rough.", "Excitations within a partly filled d shell can absorb light far below this gap.", "That is with the moments along c, and is only an estimate, since a magnet's band edges may be other states in the two methods.", "Coordinates of k are in the reciprocal axes of the conventional cell.", "The remaining notes are on the crystal's structure and ground state.", "r²SCAN+U+rVV10 can choose the wrong magnetic order, or give one to a crystal that really has none."], "values": {"band_gap_eV": 4.09, "gap_type": "indirect", "valence_top_at": "near k = (0.34, 0, 0)", "conduction_bottom_at": "A", "least_direct_gap_eV": 4.21, "least_direct_gap_at": "Γ", "band_gap_with_spin_orbit_eV": 3.13, "sizes_of_the_largest_moments_within_atomic_spheres_μB": {"Mn": 4.56}}, "structure": {"cell": {"a": 6.904, "c": 12.413}, "sites": [["Li", "2b", 0, 0, 0], ["Bi", "2c", "1/3", "2/3", 0.25], ["Mn", "2d", "2/3", "1/3", 0.25], ["Br", "12i", 0.0196, 0.3471, 0.623]], "relaxed_in": "r²SCAN+U+rVV10 (U = 1.7 eV on Mn)", "starting_structure": "a guess, made by putting other elements into a known structure and scaling its cell"}, "ground_state": {"method": "r²SCAN+U+rVV10", "program": "dft", "energy_above_hull_meV_per_atom": 21, "band_gap_eV": 3.57, "band_gap_with_spin_orbit_eV": 2.6, "magnetic_order": "antiferromagnetic"}, "notes_on_the_results": {"notes": ["The gap with spin–orbit coupling is HSE06's, less the 0.96 eV that the coupling takes from the gap in r²SCAN+U+rVV10 on this structure."]}, "run_times": {"this_property": ["HSE06 single point with band energies (18 atoms, 12 k-points, bands at 5 k-points, spin-polarised): 3.1 min on 16 vCPUs (Intel Xeon)."]}}